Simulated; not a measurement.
{"formula": "KAgAu2F8", "space_group": "I-4", "property": "refractive index and optical absorption", "method": {"name": "r²SCAN by independent particles, moved to HSE06's gap, without excitons, local fields, phonons or spin–orbit coupling", "program": "dft", "known_error": "In our tests on 54 crystals with direct gaps over 1.2 eV, it missed the refractive index measured below the gap by 3% on average, while Abbe numbers were about a quarter too high, and absorption near the edge was often only half the measured."}, "notes": ["If p, d or f levels of Au form a band edge, spin–orbit coupling mixes them, which can brighten a weak or forbidden transition, though not one that parity forbids, and can shrink the spread between polarisations.", "If this gap lies between the filled and the empty d levels of Ag and Au, excitations within that shell can absorb light far below it.", "The onsets share the error of HSE06's gap. In our one test on a compound with trivalent Cu, Ag or Au, the mixed-valent AgO, HSE06's gap was a few tenths of an eV narrower than the measured one, though it often overstates other metals' gaps between d levels.", "Coordinates of k are in the reciprocal axes of the conventional cell.", "The remaining notes are on the crystal's structure and ground state.", "r²SCAN puts Cu's and Ag's filled d levels too high, so such a compound's gap is typically 1 to 2 eV too narrow, and can close."], "structure": {"cell": {"a": 5.945, "c": 10.243}, "sites": [["K", "2a", 0, 0, 0], ["Ag", "2c", 0, 0.5, 0.25], ["Au", "2b", 0, 0, 0.5], ["Au", "2d", 0, 0.5, 0.75], ["F", "8g", 0.0972, 0.3094, 0.4927], ["F", "8g", 0.1529, 0.7915, 0.756]], "relaxed_in": "r²SCAN", "starting_structure": "a calculated one from the Alexandria database"}, "values": {"refractive_index_at_long_wavelengths": 1.82, "electronic_permittivity": 3.3, "refractive_index_at_589_nm": 1.93, "refractive_index_at_589_nm_by_polarisation": {"across c": 2.08, "along c": 1.56}, "birefringence_at_long_wavelengths": 0.392, "birefringence_at_589_nm": 0.52, "abbe_number": 7.2, "onset_of_direct_absorption_at_1_per_μm_eV": 3.16, "onset_above_band_gap_eV": 0.11, "onset_of_direct_absorption_at_10_per_μm_eV": 3.17, "direct_absorption_at_589_nm_per_μm": 0, "efficiency_of_an_ideal_solar_cell_0.5_μm_thick_by_direct_absorption_percent": 3.0}, "ground_state": {"method": "r²SCAN", "program": "dft", "energy_above_hull_meV_per_atom": 47, "magnetic_order": "none"}, "notes_on_the_results": {"notes": ["Every transition is moved up by 1.32 eV, which makes the least direct gap 3.16 eV, as in HSE06. The band gap in HSE06 is 3.05 eV, and without phonons nothing is absorbed between the two.", "The transition across r²SCAN's least direct gap, at the zone-boundary point k = (0.5, 0.5, 0), is forbidden or nearly so: its Kane energy 2|p|²/m is under 0.01 eV. No transition at that point up to 3.0 eV higher has a mean Kane energy of 1 eV. But absorption is strong just above that gap, so the transition across the least direct gap doesn't describe the edge.", "Some polarisation reaches 1 per μm at 3.16 eV, and at 3.73 eV all of them do, a spread of 0.57 eV. By axis, it is first reached at 3.16 eV across c and 3.73 eV along c.", "Up to 10 eV, the mean ε₂, smoothed by 0.1 eV, has peaks of 5.5 at 3.3 eV, 1.4 at 6.6 eV and 6.0 at 7.7 eV.", "Sunlight (AM1.5G) offers 1.6 mA/cm² above the band gap of 3.05 eV, of which a film 500 nm thick on a mirror, with no reflection at its front, absorbs 1.2 by direct transitions. With only the radiative loss of a perfect absorber with that gap, a film's efficiency would be 3.0%.", "In hindsight, the test on AgO probably shows no error of HSE06's."]}, "run_times": {"this_property": ["HSE06 single point (12 atoms, 4×4×4 k-mesh): 28 s on 16 vCPUs (Intel Xeon).", "r²SCAN single point with independent-particle optics (12 atoms, 5×5×5 k-mesh, 100 bands, k·p interpolation between the k-points): 45 s on 4 vCPUs (Intel Xeon).", "r²SCAN single point with independent-particle optics (12 atoms, 5×5×5 k-mesh, 1 k-point for the optics, 18 empty bands): 20 s on 4 vCPUs (Intel Xeon).", "Together these used 12 vCPU-minutes."]}}